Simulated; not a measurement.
{"formula": "Zr2TiZn5", "space_group": "I4/mmm", "property": "relaxed structure and formation energy", "method": {"name": "r²SCAN", "program": "dft", "known_error": "On alloys and other crystals with few anions or none in our tests, it missed measured formation enthalpies by 0.05 eV per atom and volumes by 1.5% on average. Its competing phases and elements may have used any of our builds. Put on one zero, their energies agreed within 0.13 meV per atom in nine of ten, but about one magnetic run in fifty ended in another state."}, "notes": ["A learned potential took the relaxation's first steps, and DFT finished it. No distortion of lower symmetry was looked for, except any that an order of spins or orbitals brings, so the crystal may be unstable against one.", "The hull is built from a list of measured and predicted phases of these elements, in the same method. Most of those were relaxed by a learned potential and then loosely by DFT, which in a few left the potential's cell as it was.", "In our tests the cohesive energies of 22 transition metals missed by 0.4 eV per atom on average, and a compound carries its elements' errors in proportion.", "The states at the Fermi level are averaged over about 0.1 eV.", "A label such as Zn1 counts that element's sites, in the structure's order.", "The formation energy is relative to ω-Zr (lower in r²SCAN than its usual form), ω-Ti (lower in r²SCAN than its usual form) and hcp Zn.", "Our list of phases has no other structure of this formula, so none was compared."], "structure": {"cell": {"a": 4.412, "c": 13.395}, "sites": [["Zr", "4e", 0, 0, 0.2552], ["Ti", "2a", 0, 0, 0], ["Zn", "2b", 0, 0, 0.5], ["Zn", "8g", 0, 0.5, 0.1103]], "relaxed_in": "r²SCAN", "before_relaxation": {"source": "a calculated one from the Alexandria database", "space_group": "I4/mmm", "cell": {"a": 4.422, "c": 13.699}, "sites": [["Zr", "4e", 0, 0, 0.2533], ["Ti", "2a", 0, 0, 0], ["Zn", "2b", 0, 0, 0.5], ["Zn", "8g", 0, 0.5, 0.1115]]}}, "values": {"formation_energy_eV_per_atom": -0.25, "energy_above_hull_meV_per_atom": 97, "cohesive_energy_eV_per_atom": 3.18, "band_gap_eV": 0.0, "states_at_fermi_level_per_eV_per_atom": 0.36, "unenhanced_sommerfeld_coefficient_mJ_per_K2_per_mol_of_atoms": 0.84, "density_g_per_cm3": 7.1, "volume_Å3_per_atom": 16.3, "magnetic_order": "none", "dimensions_of_bonding": 3, "is_polar": false, "nearest_neighbours_Å": {"Ti–Zn": 2.65, "Zn–Zn": 2.65, "Zr–Zn": 2.85}, "neighbours": {"Zr": "9 Zn (4 at 2.85, 4 at 2.94 and 1 at 3.28 Å), 4 Zr at 3.12 Å and 1 Ti at 3.42 Å", "Ti": "12 Zn (8 at 2.65 and 4 at 3.12 Å) and 2 Zr at 3.42 Å", "Zn1": "8 Zn at 2.65 Å and 4 Ti at 3.12 Å", "Zn2": "2 Ti at 2.65 Å, 7 Zn (2 at 2.65, 1 at 2.95 and 4 at 3.12 Å) and 4 Zr (2 at 2.85 and 2 at 2.94 Å)"}, "lowest_mixture_of_other_formulas": [{"formula": "ZrZn2", "space_group": "Fd-3m", "share_of_atoms": 0.75, "formation_energy_eV_per_atom": -0.374, "structure_is_from": "the Materials Project"}, {"formula": "TiZn", "space_group": "P4/mmm", "share_of_atoms": 0.25, "formation_energy_eV_per_atom": -0.263, "structure_is_by_analogy": true}], "energy_above_that_mixture_meV_per_atom": 97}, "notes_on_the_results": {"notes": ["No lower state came from starting with parallel or opposed spins."]}, "run_times": {"relaxation_and_ground_state": ["The learned potential PET-MAD, first guess at the structure, which DFT may not use (8 atoms): 15 s on 4 vCPUs (AMD EPYC).", "r²SCAN single point, 9 runs: from 6 s (8 atoms, 243 k-points, light settings) to 23 s (16 atoms, 128 k-points, spin-polarised, light settings) on 4 vCPUs (AMD EPYC), summing to 95 s.", "r²SCAN single point, 2 runs (16 atoms, spin-polarised, light settings): 15 s (144 k-points) and 16 s (128 k-points) on 16 vCPUs (AMD EPYC).", "r²SCAN relaxation (8 atoms, 288 k-points, 6 steps): 15 s on 4 vCPUs (AMD EPYC).", "r²SCAN single point with band energies (8 atoms, 400 k-points, bands at 172 k-points): 20 s on 4 vCPUs (AMD EPYC).", "Together these used 18 vCPU-minutes."]}}